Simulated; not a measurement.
{"series": "β-Hydride elimination from iBu in Hf(iBu)Z3, in the gas", "what_changes": "the ligand Z, which stays", "about": "These values are gathered from the members' own records, and the series may have further members that aren't given here. A pair of members is compared in the methods that have both. The methods disagree on it if two put it in opposite orders, each by more than any stated margin, and it's otherwise too close to tell if one is within that margin. Signs are counted likewise. A percentage is null where the mean size is within the margin. Agreement between methods doesn't show that they're right.", "quantities": [{"quantity": "the reaction's enthalpy at 298 K, in kJ/mol", "methods_and_checks": ["Single points, in Gaussian bases, on PBE0-D3(BJ) structures, with shared vibrational and spin–orbit terms. CCSD(T) is in a triple-zeta basis, with MP2's correction to quadruple zeta. A member may never have been made. The check that follows covers only the members that are marked as within it. On 16 measured enthalpies of reductive elimination (of H2, CH4, SiH4 or a halogen, mostly from groups 13 and 14), ωB97M-V is off by a mean of 11 kJ/mol (3.7%), and passes the marks that were set beforehand."], "members": [{"member": "Hf(iBu)4 (Z = iBu, isobutyl)", "ωB97M-V": 114.8, "PBE0-D3(BJ)": 122.4, "r²SCAN-D4": 115.8, "ωB97M(2)": 119.6}, {"member": "Hf(iBu)Cl3 (Z = Cl)", "ωB97M-V": 119.0, "PBE0-D3(BJ)": 129.7, "r²SCAN-D4": 124.4, "ωB97M(2)": 126.2, "CCSD(T)": 120.6}, {"member": "Hf(iBu)(NMe2)3 (Z = NMe2, dimethylamido)", "ωB97M-V": 100.3, "PBE0-D3(BJ)": 109.0, "r²SCAN-D4": 100.6, "ωB97M(2)": 103.7}, {"member": "Hf(iBu)(OMe)3 (Z = OMe, methoxo)", "ωB97M-V": 99.5, "PBE0-D3(BJ)": 108.6, "r²SCAN-D4": 102.4, "ωB97M(2)": 103.4, "CCSD(T)": 101.1}], "agreement": {"margin": 4.0, "all methods": {"on_each_member's_sign": {"agree": 4, "disagree": 0}, "on_each_pair's_order": {"agree": 5, "disagree": 0, "too_close_to_tell": 1}}, "PBE0-D3(BJ) against ωB97M-V": {"on_each_member's_sign": {"agree": 4, "disagree": 0}, "on_each_pair's_order": {"agree": 5, "disagree": 0, "too_close_to_tell": 1}, "mean_difference": 9.02, "mean_absolute_difference_as_percent_of_the_mean_size": 8.3, "mean_absolute_difference_in_changes_between_members_as_percent_of_their_mean_size": 13.3}, "r²SCAN-D4 against ωB97M-V": {"on_each_member's_sign": {"agree": 4, "disagree": 0}, "on_each_pair's_order": {"agree": 5, "disagree": 0, "too_close_to_tell": 1}, "mean_difference": 2.4, "mean_absolute_difference_as_percent_of_the_mean_size": 2.2, "mean_absolute_difference_in_changes_between_members_as_percent_of_their_mean_size": 23.6}, "ωB97M(2) against ωB97M-V": {"on_each_member's_sign": {"agree": 4, "disagree": 0}, "on_each_pair's_order": {"agree": 5, "disagree": 0, "too_close_to_tell": 1}, "mean_difference": 4.83, "mean_absolute_difference_as_percent_of_the_mean_size": 4.5, "mean_absolute_difference_in_changes_between_members_as_percent_of_their_mean_size": 16.8}, "CCSD(T) against ωB97M-V": {"on_each_member's_sign": {"agree": 2, "disagree": 0}, "on_each_pair's_order": {"agree": 1, "disagree": 0}, "mean_difference": 1.6, "mean_absolute_difference_as_percent_of_the_mean_size": 1.5, "mean_absolute_difference_in_changes_between_members_as_percent_of_their_mean_size": 0.0}}}, {"quantity": "the saddle point's enthalpy over the separate reactants at 298 K, in kJ/mol", "methods_and_checks": ["Single points, in Gaussian bases, on PBE0-D3(BJ) structures, with shared vibrational and spin–orbit terms. CCSD(T) is in a triple-zeta basis, with MP2's correction to quadruple zeta. A member may never have been made. The check that follows covers only the members that are marked as within it. A check on 9 measured activation energies (of β-hydride elimination from alkyls of B, Al and Ga, and of the decay of SiH4, Si2H6 and GeH4) missed its marks, as only 5 gave a saddle in PBE0. With ωB97M-V added for such saddles, 9 of the same cases give one, and ωB97M-V is off by a mean of 10 kJ/mol (6.3%), and most on Si2H6, whose saddle lies under its products. Its changes between like molecules are 83% off, and too few are clear for a verdict."], "members": [{"member": "Hf(iBu)4 (Z = iBu, isobutyl)", "note": "In enthalpy the saddle lies below the separate products, so parting those takes more than this barrier.", "ωB97M-V": 96.1, "PBE0-D3(BJ)": 100.8, "r²SCAN-D4": 94.9, "ωB97M(2)": 97.3}, {"member": "Hf(iBu)Cl3 (Z = Cl)", "note": "In enthalpy the saddle lies below the separate products, so parting those takes more than this barrier.", "ωB97M-V": 102.8, "PBE0-D3(BJ)": 103.0, "r²SCAN-D4": 99.2, "ωB97M(2)": 104.8, "CCSD(T)": 106.9}, {"member": "Hf(iBu)(NMe2)3 (Z = NMe2, dimethylamido)", "ωB97M-V": 121.2, "PBE0-D3(BJ)": 125.2, "r²SCAN-D4": 117.1, "ωB97M(2)": 122.7}, {"member": "Hf(iBu)(OMe)3 (Z = OMe, methoxo)", "ωB97M-V": 132.4, "PBE0-D3(BJ)": 130.6, "r²SCAN-D4": 121.1, "ωB97M(2)": 133.1, "CCSD(T)": 136.1}], "agreement": {"margin": 4.0, "all methods": {"on_each_member's_sign": {"agree": 4, "disagree": 0}, "on_each_pair's_order": {"agree": 4, "disagree": 0, "too_close_to_tell": 2}}, "PBE0-D3(BJ) against ωB97M-V": {"on_each_member's_sign": {"agree": 4, "disagree": 0}, "on_each_pair's_order": {"agree": 5, "disagree": 0, "too_close_to_tell": 1}, "mean_difference": 1.77, "mean_absolute_difference_as_percent_of_the_mean_size": 2.4, "mean_absolute_difference_in_changes_between_members_as_percent_of_their_mean_size": 18.3}, "r²SCAN-D4 against ωB97M-V": {"on_each_member's_sign": {"agree": 4, "disagree": 0}, "on_each_pair's_order": {"agree": 5, "disagree": 0, "too_close_to_tell": 1}, "mean_difference": -5.05, "mean_absolute_difference_as_percent_of_the_mean_size": 4.5, "mean_absolute_difference_in_changes_between_members_as_percent_of_their_mean_size": 24.2}, "ωB97M(2) against ωB97M-V": {"on_each_member's_sign": {"agree": 4, "disagree": 0}, "on_each_pair's_order": {"agree": 6, "disagree": 0}, "mean_difference": 1.35, "mean_absolute_difference_as_percent_of_the_mean_size": 1.2, "mean_absolute_difference_in_changes_between_members_as_percent_of_their_mean_size": 3.3}, "CCSD(T) against ωB97M-V": {"on_each_member's_sign": {"agree": 2, "disagree": 0}, "on_each_pair's_order": {"agree": 1, "disagree": 0}, "mean_difference": 3.9, "mean_absolute_difference_as_percent_of_the_mean_size": 3.3, "mean_absolute_difference_in_changes_between_members_as_percent_of_their_mean_size": 1.4}}}]}